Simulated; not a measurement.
{"step": "cyclo[CH(SiI3)CHCHCHCH]* → (Cp)* + SiI3*", "abbreviations": {"Cp": "cyclopentadienyl, C5H5"}, "face": "hexagonal MoSi₂(10-11)", "about": "Part of a network of reactions for the thermal atomic layer deposition of MoSi2 on itself. The slab was cut from the crystal at rev-vdW-DF2's lattice (a = 4.612, c = 6.600 Å), and is 6.8 Å thick, with its lowest 45% of atoms held and Si outermost. In rev-vdW-DF2 it had the lowest surface energy, by only 0.7%, of 24 endings of 6 low-index faces that aren't polar, each in its smallest cell, at chemical potentials midway between those of the film's equilibria with its two neighbouring solids. In rev-vdW-DF2's tests of this slab with Cl, CO and an adatom, a finer k-mesh than the energies' moved an energy of adsorption by up to 0.02 eV (1.5%), a wider cell (where the site was the same) by 0.02 eV (1.3%), and more held layers by 0.03 eV (2.0%), where the percentages are of those energies' mean size. The solid MoSi2 of a cycle's reactions is the usual form, against which this one's static energy is +0.028 eV an atom in rev-vdW-DF2. The film is taken to be this form of the crystal, though it may grow in another, or be amorphous.", "method": "Plane-wave PAW DFT in our DFT code. rev-vdW-DF2 made the structures and vibrations, from starts that learned potentials proposed, and r²SCAN+rVV10, optB88-vdW and RPBE are single points on those structures. optB88-vdW is close kin to rev-vdW-DF2, so their agreement shows little, and RPBE has no dispersion, so it binds large fragments too weakly. A star marks what is adsorbed. Each fragment is alone in its cell on a clean face, where a film that grows is crowded and rough. Energies are electronic, with no zero-point energy unless they say so. The slab is Mo18Si42, with its lowest 27 atoms held, in a cell of 1.07 nm² by 25 Å, with a dipole correction. Its k-mesh is 2×2 shifted for structures and 3×3 for energies, which are extrapolated from a Gaussian smearing of 0.2 eV. Each energy had a search for lower electronic states. rev-vdW-DF2's also tested for a magnet, and the other methods have spin only where it found one. Wavenumbers are with the slab held still, so by the reduced mass the stretch of a bond to one of its atoms is too low, by up to about half where that atom is much the lighter. Reactants and products are each at their lowest found, and apart, from runs that aren't among those timed here. For a metal complex that any cycle doses, a whole silane, H2, O2, O3 and N2O, that is only among the forms in which it lands from the gas. Free molecules and solids were relaxed in rev-vdW-DF2 too, in cells and meshes of their own, and each method has one cutoff for them and the slab. Atoms count as bonded within 1.22 times the sum of their covalent radii plus 0.1 Å, and hollows of different stacking aren't told apart.", "search": "The learned potential PET-MAD began 18 scans and 40 guesses with the bonds half made, and refined the lowest, which it also tried at 24 other places. Another learned potential climbed from 32 copies of the lowest tops. DFT tried 4 of the lowest paths, and a lower one may exist. Moves between sites and conformers are taken to be faster than the step. One calculator jumped between all these structures, which is the likely cause of any warning on its trajectory's energy.", "known_errors": ["Against 15 barriers of small molecules on Ru, Rh, Ir and NiAl, derived from measurements (three are those of functionals that match molecular beams, one of them RPBE), the mean absolute error was 0.41 eV (46% of the mean size) in rev-vdW-DF2, 0.50 (55%) in r²SCAN+rVV10, 0.35 (39%) in optB88-vdW and 0.16 (18%) in RPBE. On average rev-vdW-DF2 put the 7 from the gas 0.56 eV (77%) too low, the 5 splittings on the surface 0.29 eV (31%) too low and the 3 recombinations 0.28 eV (22%) too high. In rev-vdW-DF2, 29 differences between them of over 0.2 eV (0.87 on average) were 58% off, and 86% had the right sign. So rev-vdW-DF2 missed our pass mark (0.2 eV and 25%, with differences under 50% off and 85% right in sign). RPBE met it. Trends between faces are barely tested. No measured case had a halogen, a precursor or a large ligand, or was on Mo or a silicide.", "A random 162 steps were searched again on PET-MAD alone, about three times as hard and from another seed. In rev-vdW-DF2 its top was over 0.1 eV lower (about 14% of a typical barrier) in 24, and that much higher in 11. Only 10 of the lower ones were converged saddles that lead to the products, and those were at most 0.5 eV lower.", "As a test of the program alone, VASP made r²SCAN+rVV10 single points on the same structures for 1099 steps of smaller fragments without spin. Its barriers differed from our DFT code's by a mean 0.004 eV (0.6% of their mean size), and by at most 0.03."], "outcome": "The top is a saddle that was converged on DFT's forces, with a negative curvature along its mode. DFT relaxations from its two sides gave the structures before and after it. Those could stop at 0.05 eV/Å, so either may be a shelf and no true minimum.", "top_above_the_reactants_eV": {"rev-vdW-DF2": 1.17, "r²SCAN+rVV10": 1.49, "optB88-vdW": 1.15, "RPBE": 1.29, "range": "0.34 eV, 27% of their mean size (0.34 eV without RPBE)"}, "top_above_the_free_molecule_eV": {"rev-vdW-DF2": -0.45, "r²SCAN+rVV10": -0.28, "optB88-vdW": -0.55, "RPBE": 1.19, "range": "1.74 eV, 282% of their mean size (0.27 eV without RPBE)", "signs": "differ, but only by RPBE's"}, "rates": {"about": "By transition-state theory, at kT/h over the highest in free energy of the top and the two sides, with no tunnelling, diffusion or count of equivalent paths. Where two fragments meet, a constant is per site, and is to be multiplied by both coverages. The adsorbate's atoms vibrate harmonically on a rigid slab, with imaginary modes and those under 50 cm⁻¹ raised to that, which understates the entropy of what is loosely bound.", "°C": [200, 300, 400], "forward": {"rev-vdW-DF2_zero_point_change_to_the_top_eV": -0.05, "rev-vdW-DF2_prefactor_over_the_top_at_300_°C_per_s": "4.4e+13", "log10_rate_constant_per_s": {"rev-vdW-DF2": [1.6, 3.7, 5.3], "r²SCAN+rVV10": [-1.9, 0.9, 2.9], "optB88-vdW": [1.8, 3.9, 5.4], "RPBE": [0.3, 2.7, 4.4], "range": [3.7, 3.0, 2.5], "range_without_RPBE": [3.7, 3.0, 2.5]}}, "backward": {"rev-vdW-DF2_zero_point_change_to_the_top_eV": -0.01, "rev-vdW-DF2_prefactor_over_the_top_at_300_°C_per_s": "3.4e+12", "log10_rate_constant_per_s": {"rev-vdW-DF2": [-4.5, -1.5, 0.6], "r²SCAN+rVV10": [-7.5, -4.0, -1.6], "optB88-vdW": [-2.0, 0.5, 2.3], "RPBE": [-0.2, 2.0, 3.6], "range": [7.3, 6.0, 5.2], "range_without_RPBE": [5.5, 4.5, 3.9]}}, "from_the_gas": {"about": "Of an ideal gas that is trapped at every collision, and then either leaves or takes this step, on 15 sites a nm².", "collisions_per_site_and_s_at_10_Pa": [3700.0, 3400.0, 3100.0], "log10_chance_per_collision": {"rev-vdW-DF2": [-1.6, -2.2, -2.7], "r²SCAN+rVV10": [-3.3, -3.7, -4.0], "optB88-vdW": [-0.6, -1.4, -1.9], "RPBE": [-19.1, -16.7, -15.0], "range": [18.5, 15.3, 13.1], "range_without_RPBE": [2.7, 2.3, 2.1]}}}, "in_rev-vdW-DF2": {"apart": {"cyclo[CH(SiI3)CHCHCHCH]*": "C to 1 Si (×2)", "(Cp)*": "C to 1 Si (×2)", "SiI3*": "Si to 1 Mo and 2 Si; I to 1 Si; I to 1 Mo and 1 Si"}, "along_the_path": {"before": {"eV_against_the_top_on_the_structures_mesh": -1.12, "parting_Si2–C5_Å": 1.9, "bonded": "C to 1 Si (×2)"}, "top": {"eV_against_the_top_on_the_structures_mesh": 0.0, "parting_Si2–C5_Å": 2.71, "bonded": "I to 1 Si; C to 1 Si (×2)"}, "after": {"eV_against_the_top_on_the_structures_mesh": -0.31, "parting_Si2–C5_Å": 4.94, "bonded": "I to 1 Si; C to 1 Si (×2)"}}, "at_the_top": {"bonds_to_the_slab_Å": {"I1–Si(s)": [3.08], "C7–Si(s)": [1.95], "C9–Si(s)": [2.08]}, "own_bonds_Å": {"I1–Si2": 2.7, "Si2–I3": 2.64, "Si2–I4": 2.53, "C5–C7": 1.48, "C7–C9": 1.53, "C9–C11": 1.45, "C5–C13": 1.41, "C11–C13": 1.38}, "bader_charge_e": -1.12, "bader_charges_e": {"I1": -0.37, "Si2": 0.83, "I3": -0.38, "I4": -0.41, "C5": -0.09, "C7": -0.59, "C9": -0.41, "C11": -0.02, "C13": -0.01}, "work_function_eV": {"clean": 5.07, "with_it": 5.11}, "largest_move_of_a_slab_atom_Å": 0.35, "wavenumbers_cm-1": "62i 11 23 30 36 46 49 60 68 81 96 155 184 212 241 255 300 339 555 631 763 780 798 838 891 917 925 954 1009 1047 1065 1090 1148 1239 1305 1390 1447 2886 3026 3071 3103 3126", "structure_Å": "I1 0.00 0.00 2.51; Si2 2.19 0.77 3.88; I3 2.79 3.07 2.72; I4 1.08 1.55 6.02; C5 3.66 -0.75 2.19; H6 2.62 -0.67 1.86; C7 4.73 0.14 1.70; H8 4.78 1.12 2.22; C9 6.01 -0.67 1.90; H10 6.92 -0.14 2.23; C11 5.60 -1.87 2.60; H12 6.30 -2.65 2.92; C13 4.23 -1.93 2.70; H14 3.66 -2.78 3.08; Si(s) 0.31 -0.35 -0.54; Si(s) 4.39 0.75 -0.12; Si(s) 6.52 -1.25 -0.03"}}, "notes": ["cyclo[CH(SiI3)CHCHCHCH]* is taken as it lands from the gas, with no full bond from its Si to the slab. A form with one may be much lower, and may be the one in which it lands on another face."], "notes_on_the_results": {"doubts": ["SiI3* moves an atom of the slab by 0.9 Å, so it doesn't simply lie on the face as that was cut."]}, "run_times": ["a search for a fragment's poses with the learned potential PET-MAD (74 atoms): 652 s on 16 vCPUs (AMD EPYC).", "a search for a step's saddles with the learned potential PET-MAD (74 atoms): 853 s on 16 vCPUs (AMD EPYC).", "rev-vdW-DF2 search for a saddle and its ends in our DFT code, with the learned potential PET-MAD choosing the steps, 2 runs (74 atoms): 600 to 987 s each on 16 vCPUs (Intel Xeon).", "rev-vdW-DF2 relaxation of a slab in our DFT code (60 atoms): 35 s on 16 vCPUs (Intel Xeon).", "rev-vdW-DF2 single point on a slab in our DFT code, with a search for lower electronic states, 3 runs (60 to 74 atoms): 21 to 612 s each on 16 vCPUs (AMD EPYC, Intel Xeon).", "r²SCAN+rVV10 single point on a slab in our DFT code, with a search for lower electronic states, 2 runs (60 to 74 atoms): 94 to 183 s each on 16 vCPUs (AMD EPYC, Intel Xeon).", "optB88-vdW single point on a slab in our DFT code, with a search for lower electronic states, 2 runs (60 to 74 atoms): 38 to 82 s each on 16 vCPUs (Intel Xeon).", "RPBE single point on a slab in our DFT code, with a search for lower electronic states, 2 runs (60 to 74 atoms): 33 to 57 s each on 16 vCPUs (Intel Xeon).", "searches for saddles and their ends with a learned potential, and not DFT (74 atoms): 24 s on one shared H100.", "rev-vdW-DF2 force constants of an adsorbate by finite differences in our DFT code, 3 runs (74 atoms): 283 to 391 s each on 16 vCPUs (AMD EPYC)."]}